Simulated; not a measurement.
{"formula": "Li4Sc3PuSe8", "space_group": "R-3m", "property": "refractive index and optical absorption", "method": {"name": "r²SCAN by independent particles, moved to HSE06's gap, without excitons, local fields, phonons or spin–orbit coupling", "program": "dft", "known_error": "We have no test on magnets, and in our tests on 54 other crystals with direct gaps over 1.2 eV, it missed the refractive index measured below the gap by 3% on average."}, "notes": ["Spin–orbit coupling, which is left out, splits a partly filled f shell, and may change the gap and this spectrum markedly.", "The onsets share the error of HSE06's gap. We have no test on such magnets, and in our tests on four magnetic dioxides of actinides HSE06 missed the measured gap by 0.3 eV on average.", "The remaining notes are on the crystal's structure and ground state.", "A partly filled 5f shell has several states in r²SCAN, and a calculation can end in one that is up to 0.1 eV per atom above the lowest, with another gap and another ranking of the magnetic orders.", "r²SCAN puts the filled 5f levels of plutonium too high and the empty ones too low, so the real gap may be much wider than r²SCAN's.", "With spin–orbit coupling a gap in r²SCAN is usually too narrow, so it needn't be nearer the real one than the gap without.", "r²SCAN can choose the wrong magnetic order, or give one to a crystal that really has none."], "caution": "Some of these results are doubtful; see the notes after them.", "values": {"refractive_index_at_long_wavelengths": 2.62, "electronic_permittivity": 6.85, "refractive_index_at_589_nm": 2.77, "refractive_index_at_589_nm_by_polarisation": {"across c": 2.87, "along c": 2.58}, "birefringence_at_long_wavelengths": 0.24, "birefringence_at_589_nm": 0.388, "abbe_number": null, "onset_of_direct_absorption_at_1_per_μm_eV": 1.76, "onset_above_band_gap_eV": 0.2, "onset_of_direct_absorption_at_10_per_μm_eV": 2.56, "direct_absorption_at_589_nm_per_μm": 3.8, "efficiency_of_an_ideal_solar_cell_0.5_μm_thick_by_direct_absorption_percent": 25.3}, "structure": {"cell": {"a": 7.886, "c": 19.246}, "sites": [["Li", "3a", 0, 0, 0], ["Li", "9e", 0.5, 0, 0], ["Sc", "9d", 0.5, 0, 0.5], ["Pu", "3b", 0, 0, 0.5], ["Se", "6c", 0, 0, 0.2464], ["Se", "18h", 0.1589, 0.8411, 0.0846]], "relaxed_in": "r²SCAN", "starting_structure": "a calculated one from the Alexandria database"}, "ground_state": {"method": "r²SCAN", "program": "dft", "energy_above_hull_meV_per_atom": 15, "magnetic_order": "ferromagnetic", "kind_of_order_is_decided_in_this_method": false}, "notes_on_the_results": {"notes": ["Every transition is moved up by 0.81 eV, which makes the least direct gap 1.55 eV, as in HSE06. That is also its band gap. The calculated cell is nearly 4 copies of a smaller one, whose bands it folds together, so the least direct gap here may be an indirect gap of that smaller cell.", "The transition across r²SCAN's least direct gap, at Γ in this cell's folded zone, is weak: its Kane energy 2|p|²/m is 0.13 eV, as a mean over polarisations (0.16 across c and 0.06 along c). That is summed over the 2 transitions within about 0.03 eV of the lowest. The first transition at that point whose mean Kane energy is 1 eV or more lies 0.86 eV higher.", "Some polarisation reaches 1 per μm at 1.73 eV, and at 1.85 eV all of them do, a spread of 0.12 eV. By axis, it is first reached at 1.74 eV across c and 1.85 eV along c.", "Up to 9 eV, the mean ε₂, smoothed by 0.1 eV, has 5 peaks, of which the lowest in energy and the most prominent are 1.3 at 2.0 eV, 9.4 at 3.9 eV, 8.6 at 5.5 eV and 7.3 at 8.2 eV.", "Light of 589 nm lies above the direct gap, so the index there is the real part of a complex one, which we haven't tested and which can change fast with the wavelength. The mean index rises by 0.0111 from 656 to 486 nm, for an Abbe number of 160.4, which doesn't count, since the crystal absorbs at or near those wavelengths.", "Sunlight (AM1.5G) offers 27.1 mA/cm² above the band gap of 1.55 eV, of which a film 500 nm thick on a mirror, with no reflection at its front, absorbs 22.0. With only the radiative loss of a perfect absorber with that gap, a film's efficiency would be 25.3%. That is as uncertain as the absorption near the edge.", "The shift exceeds the gap that it corrects, so the strength of the absorption near the edge is uncertain. Where that absorption is strong, the index is uncertain too, even at long wavelengths. In a magnet one shift for all transitions is crude, and those within an ion's own shell, which colour many such crystals, are missing. Its magnetic order, with its orbitals, has less symmetry than the given structure, and so adds to any difference between polarisations. Domains, or warmth, would average that part out. With Pu, spin–orbit coupling could lower the edge by anything from almost nothing to about 1.2 eV, and no value from this spectrum is corrected for that. If p, d or f levels of Pu form a band edge, spin–orbit coupling mixes them, which can brighten a weak or forbidden transition, though not one that parity forbids, and can shrink the spread between polarisations. r²SCAN misplaces the f levels of Pu, so the transitions from or to them are unreliable.", "The order of its spins splits polarisations that the given structure makes alike, so the spread of the onsets is unsure, and the birefringence may owe something to that order.", "The remaining notes are on the crystal's structure and ground state.", "The ground state's moments on plutonium are the spins alone, without the orbital moments that spin–orbit coupling brings. The real moments on plutonium, and their order, may be quite different, or they may vanish.", "The magnetic order is undecided, since the lowest states are too close to rank with confidence."]}, "run_times": {"this_property": ["HSE06 single point with band energies, 2 runs (16 atoms, 3×3×3 k-mesh, bands at 8 k-points, spin-polarised): 7.8 to 17 min each on 16 vCPUs.", "PBEsol+U single point, 2 runs (16 atoms, 2×2×2 k-mesh, spin-polarised): 19 to 44 s each on 4 vCPUs (Intel Xeon).", "PBEsol+U search for the lowest filling of the orbitals (16 atoms, 2×2×2 k-mesh, spin-polarised, light settings): 1.9 min on 4 vCPUs (Intel Xeon).", "r²SCAN single point with independent-particle optics, 2 runs (16 atoms, 120 k-points, spin-polarised): 2.3 min (1 k-point for the optics, 51 empty bands) and 20 min (93 empty bands, k·p interpolation between the k-points) on 16 vCPUs (Intel Xeon).", "Together these used 13 vCPU-hours."]}}